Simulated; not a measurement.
{"material": "amorphous Ge₂₈Sb₉Te₆₃", "nominal_atomic_percent": {"Ge": 28.0, "Sb": 9.0, "Te": 63.0}, "how_its_cells_were_made": "A learned potential (a NEP) cooled 6 melts of about 100 atoms (starting temperature 1200 K) at 0.7 to 2.1 K/ps, under 0.3 GPa, and another, PET-MAD, annealed them. VASP, in r²SCAN+rVV10 without spin, then relaxed each glass's atoms and volume at 0 K. The melts were cooled under a load, which was chosen to bring six trial glasses near their measured densities. So fast a quench leaves more disorder than a real glass has, and the composition may really crystallise or unmix.", "cell": "Number 3 of 6. One cell's values scatter about the glass's.", "atoms_in_the_cell": {"Ge": 28, "Sb": 8, "Te": 62}, "structure": {"method": "A learned potential's quench, last relaxed in r²SCAN+rVV10 by our DFT code.", "cubic_cell_side_angstrom": 14.804, "positions_angstrom": {"Ge": [[11.08, 6.63, 4.6], [3.71, 11.71, 1.03], [6.06, 0.63, 5.41], [1.05, 2.61, 1.78], [10.32, 13.22, 0.05], [3.33, 9.44, 8.81], [8.57, 3.41, 5.15], [1.14, 6.41, 0.48], [7.23, 13.54, 12.51], [11.75, 2.09, 9.26], [2.44, 14.68, 3.67], [13.08, 7.42, 11.53], [4.56, 3.61, 3.55], [7.67, 12.24, 6.37], [3.66, 10.81, 12.34], [14.65, 11.09, 6.09], [3.38, 3.29, 13.47], [12.79, 5.86, 7.79], [9.49, 11.69, 3.6], [4.67, 5.76, 9.59], [6.02, 12.11, 9.41], [0.63, 13.98, 8.55], [4.2, 7.41, 2.88], [14.35, 3.52, 12.46], [7.27, 14.17, 2.08], [7.9, 1.86, 9.75], [1.54, 9.73, 2.61], [12.94, 11.32, 12.6]], "Sb": [[0.75, 14.49, 13.95], [1.52, 7.22, 5.48], [8.63, 2.51, 0.12], [5.9, 7.92, 14.23], [7.07, 5.23, 12.32], [11.91, 13.86, 6.59], [8.52, 6.46, 1.72], [12.47, 4.46, 3.68]], "Te": [[0.11, 1.6, 4.0], [14.17, 13.43, 11.68], [3.38, 9.49, 4.5], [3.16, 1.21, 1.25], [5.7, 5.09, 0.12], [12.19, 5.82, 13.41], [1.17, 12.18, 1.95], [6.32, 8.87, 2.02], [10.59, 10.79, 11.51], [13.28, 11.94, 8.26], [7.94, 10.09, 4.93], [1.65, 3.25, 9.0], [14.41, 8.34, 3.64], [3.56, 1.84, 5.45], [3.29, 4.95, 7.49], [10.59, 4.46, 1.25], [8.9, 13.99, 4.8], [1.66, 13.07, 6.24], [3.42, 13.23, 13.59], [11.98, 11.15, 4.28], [6.46, 0.37, 14.4], [8.77, 11.75, 8.66], [1.86, 5.53, 12.97], [13.41, 6.98, 0.84], [4.89, 3.6, 11.12], [7.59, 8.74, 8.91], [9.92, 0.23, 8.98], [8.59, 6.02, 5.12], [5.26, 13.11, 6.87], [5.44, 9.11, 7.2], [10.54, 0.7, 1.28], [13.84, 2.47, 0.16], [10.54, 8.28, 2.62], [8.39, 11.75, 1.13], [0.86, 8.97, 7.7], [11.14, 8.4, 10.11], [14.35, 4.8, 6.0], [14.45, 5.98, 9.79], [12.47, 11.76, 0.35], [1.99, 4.99, 2.54], [3.05, 0.92, 8.3], [11.87, 8.08, 6.69], [5.18, 5.8, 4.93], [6.99, 2.62, 7.13], [2.53, 8.64, 0.41], [7.23, 5.9, 9.04], [7.04, 2.53, 3.14], [10.72, 4.42, 8.49], [6.43, 11.02, 12.43], [9.35, 3.42, 12.24], [4.95, 13.08, 3.0], [9.87, 13.81, 12.35], [14.64, 9.39, 12.17], [3.71, 7.89, 10.9], [10.98, 2.42, 4.94], [2.97, 11.8, 9.89], [13.65, 1.22, 7.54], [1.61, 1.53, 11.96], [12.21, 1.85, 11.77], [6.03, 14.65, 10.47], [8.7, 7.61, 13.85], [13.16, 13.73, 4.02]]}}, "density": {"method": "The volume that VASP's r²SCAN+rVV10 gave after the learned potential's quench.", "known_error": "It was about 4% under the measured density in 32 chalcogenide glasses and films.", "g_per_cm3": 5.59}, "thermal_conductivity": {"method": "Calculated by the harmonic theory of Allen and Feldman, in r²SCAN+rVV10 without spin, by our plane-wave PAW DFT code. That relaxed the cell's atoms again at its volume, to 0.003 eV/Å, and found its force constants by perturbation theory, at 300 eV and Γ. They were interpolated to 4×4×4 wavevectors. The long-ranged forces of the Born charges are left out in this cell, where the filled and empty levels at that k-point, which may be a defect's, lie within 0.5 eV, and the levels there are smeared by 0.05 eV. A mode's diffusivity sums its couplings to the others by the heat flux, and we gave that sum's delta function a Gaussian's standard deviation of 0.29 meV, which is four spacings of the lower half of the modes. The modes have Bose–Einstein statistics, and the structure is frozen at every temperature. Anharmonicity, the long free paths of sound waves, any electrons' heat and a film's interfaces are left out.", "known_error": "It usually reads low, and it failed its check on changes. For about 35 chalcogenide glasses and films at room temperature, it gave a median of about 0.75 of the measured value, and 0.6 to 1.15 for eight in ten. Most bulk selenides read about 0.7, as did Ge₂Sb₂Te₅, the best-measured film, while one laboratory's films and two Te-rich glasses mostly read high. It followed the changes among bulk Ge–Ga–Se glasses, but among like tellurides it did worse than assuming none. Other temperatures are unchecked, and many such glasses soften or crystallise below 600 K.", "at_300_k_w_per_m_k": 0.153, "along_x_y_and_z_at_300_k_w_per_m_k": [0.148, 0.146, 0.164], "by_temperature_w_per_m_k": {"100 K": 0.144, "150 K": 0.149, "200 K": 0.151, "250 K": 0.152, "300 K": 0.153, "400 K": 0.153, "500 K": 0.154, "600 K": 0.154}}, "notes_on_the_results": {"remarks": ["2 of the 6 melts showed Bragg peaks at first, and ended amorphous only when cooled again, faster."]}, "run_times": ["r²SCAN+rVV10 relaxation, perturbation theory and Allen–Feldman sums in our DFT code (98 atoms): 1,016 s on 16 vCPUs (AMD EPYC)."]}